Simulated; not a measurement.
{"formula": "KVO2(HPO4)", "space_group": "Pbca", "property": "elastic stiffness", "method": {"name": "r²SCAN, from the stresses under strains of about 1% with the atoms relaxed, at 0 K", "program": "dft", "known_error": "In our tests of r²SCAN on semiconductors and insulators without moments, the bulk modulus was typically 6% from the measured one (167 crystals), and the shear modulus 4%, mostly too high (57)."}, "notes": ["The constants are the independent ones, in Voigt's notation, with x along a and y in the plane of a and b.", "The first three moduli are a polycrystal's, as Hill's means of Reuss's and Voigt's bounds, and they give the sound speeds and the Debye temperature. The hydrostatic bulk modulus is a single crystal's, in the limit of zero pressure. The minimum conductivity is Cahill's estimate of what vibrations alone would carry in the same solid fully disordered, at high temperature, and isn't the crystal's.", "An elastically stable crystal can still have unstable vibrations.", "The remaining notes are on the crystal's structure and ground state.", "In a chromate or an alkali metal's vanadate, the gap in r²SCAN can be too wide, as four were by 15 to 23% in our tests."], "values": {"bulk_modulus_GPa": 31.3, "shear_modulus_GPa": 16.0, "young_modulus_GPa": 41.1, "poisson_ratio": 0.28, "elastically_stable": true, "elastic_constants_GPa": {"C11": 95.9, "C12": 19.0, "C13": 28.0, "C22": 46.0, "C23": 8.6, "C33": 53.4, "C44": 12.6, "C55": 12.6, "C66": 12.9}, "density_g_per_cm3": 2.78, "hydrostatic_bulk_modulus_GPa": 28.5, "bulk_modulus_bounds_GPa": [28.5, 34.1], "shear_modulus_bounds_GPa": [15.1, 16.9], "universal_anisotropy_index": 0.8, "bulk_over_shear_modulus": 1.95, "young_moduli_along_x_y_z_GPa": [76.5, 42.0, 45.0], "linear_compressibilities_along_x_y_z_per_TPa": [2.66, 17.9, 14.4], "longitudinal_sound_speed_km_per_s": 4.35, "transverse_sound_speed_km_per_s": 2.4, "mean_sound_speed_km_per_s": 2.67, "debye_temperature_K": 338, "minimum_lattice_thermal_conductivity_W_per_m_K": 0.92}, "structure": {"cell": {"a": 6.69, "b": 9.189, "c": 16.92}, "sites": [["K", "8c", 0.2297, 0.187, 0.1053], ["V", "8c", 0.0209, 0.5502, 0.7597], ["H", "8c", 0.2089, 0.1019, 0.4578], ["P", "8c", 0.1978, 0.1115, 0.9068], ["O", "8c", 0.0301, 0.1199, 0.2771], ["O", "8c", 0.0356, 0.0451, 0.8528], ["O", "8c", 0.1076, 0.634, 0.8581], ["O", "8c", 0.1276, 0.2477, 0.9471], ["O", "8c", 0.2227, 0.106, 0.7229], ["O", "8c", 0.2424, 0.5011, 0.474]], "relaxed_in": "r²SCAN", "starting_structure": "a calculated one from the Materials Project"}, "ground_state": {"method": "r²SCAN", "program": "dft", "energy_above_hull_meV_per_atom": 0, "magnetic_order": "none"}, "run_times": {"this_property": ["r²SCAN relaxation in a fixed cell for the elastic constants, 7 runs (80 atoms, 24 k-points): from 1.8 min (6 steps) to 3.1 min (9 steps) on 16 vCPUs (Intel Xeon), summing to 17 min."]}}